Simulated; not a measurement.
{"formula": "La2MnGe3", "space_group": "Fmmm", "property": "electric field gradients and quadrupole couplings", "method": {"name": "r²SCAN", "program": "dft", "known_error": "In our tests on 74 crystals, none a known magnet or with a U, 83 quadrupole couplings lay typically 10% from the measured ones, but small ones can be far off, and in four salts with nearly degenerate d orbitals Fe's Mössbauer splittings were mostly 1.6 to 3 times too large."}, "notes": ["The gradients are for atoms at rest. Vzz is the tensor's principal value of largest size. A coupling is the size of eQVzz/h, for the isotope's tabulated quadrupole moment Q (Stone, IAEA, INDC(NDS)-0833, 2021). A site's number counts its element's sites in the structure's order.", "At La1, La2, Ge1 and Ge2, a coarser mesh of k-points may change the gradient by up to a quarter, or by 0.04 × 10²¹ V/m² where it is small.", "The gradients are those of the magnetic state, whose order, uneven filling of the orbitals or slight distortion can give a site a gradient or an asymmetry that the structure's symmetry forbids. Where it makes a site's atoms differ, the largest is given. An NQR line leaves out the hyperfine field of that order, which would split it.", "The remaining notes are on the crystal's structure and ground state.", "r²SCAN can give a metal moments that are too large, or that the real one lacks, and can choose the wrong order."], "values": {"sites": {"La1": {"Vzz_1e21_V_per_m2": -2.03, "asymmetry": 0.57, "isotope": "139La", "quadrupole_coupling_size_MHz": 10.1, "highest_NQR_line_MHz": 2.09}, "La2": {"Vzz_1e21_V_per_m2": -3.11, "asymmetry": 0.33, "isotope": "139La", "quadrupole_coupling_size_MHz": 15.5, "highest_NQR_line_MHz": 3.28}, "Mn": {"Vzz_1e21_V_per_m2": 4.98, "asymmetry": 0.07, "Vzz_axis": "along a", "isotope": "55Mn", "quadrupole_coupling_size_MHz": 39.7, "highest_NQR_line_MHz": 11.9}, "Ge1": {"Vzz_1e21_V_per_m2": 9.32, "asymmetry": 0.11, "isotope": "73Ge", "quadrupole_coupling_size_MHz": 44.2, "highest_NQR_line_MHz": 7.35}, "Ge2": {"Vzz_1e21_V_per_m2": 10.5, "asymmetry": 0.48, "isotope": "73Ge", "quadrupole_coupling_size_MHz": 49.8, "highest_NQR_line_MHz": 8.15}}}, "structure": {"cell": {"a": 8.806, "b": 8.612, "c": 14.861}, "sites": [["La", "8f", 0.25, 0.25, 0.25], ["La", "8g", 0.2431, 0, 0], ["Mn", "8i", 0, 0, 0.3333], ["Ge", "8i", 0, 0, 0.1688], ["Ge", "16m", 0, 0.242, 0.4156]], "relaxed_in": "r²SCAN", "starting_structure": "a calculated one from the Alexandria database"}, "ground_state": {"method": "r²SCAN", "program": "dft", "energy_above_hull_meV_per_atom": 58, "magnetic_order": "antiferromagnetic"}, "notes_on_the_results": {"notes": ["By Löwdin's projections, Mn's d orbitals hold 5.61 electrons, and dxy + dx²−y² − (dxz + dyz)/2 − dz² is +0.06, with z along the axis of Vzz. These counts move charge from anions to cations, so they compare only between sites with like neighbours, and to about 0.03 electron. A positive imbalance makes Vzz more positive, but uneven p orbitals, which aren't counted, often outweigh it."]}, "run_times": {"this_property": ["r²SCAN single point with electric field gradients, 2 runs (12 atoms, spin-polarised): 82 s (360 k-points) and 2.5 min (720 k-points) on 16 vCPUs (Intel Xeon).", "r²SCAN single point (12 atoms, 360 k-points, spin-polarised): 2.0 min on 16 vCPUs (Intel Xeon).", "Together these used 94 vCPU-minutes."]}}